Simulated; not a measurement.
{"formula": "La2FeAuC", "space_group": "P4/mmm", "property": "Mössbauer parameters", "of": {"nucleus": "197Au"}, "method": {"name": "r²SCAN", "program": "dft", "known_error": "In our tests on ten salts, and no alloy, its splittings missed the measured ones by 0.4 mm/s on average, and by as much where they were small."}, "notes": ["The parameters are for atoms at rest. They are calculated with harder PAW data than usual. Velocities are for the γ ray of 77.3 keV. The splitting has the sign of eQVzz, for the ground level's tabulated quadrupole moment Q of +547 mb (Stone, IAEA, INDC(NDS)-0833, 2021).", "The hyperfine field rests on the calculated magnetic order, leaves out its orbital and dipolar parts, which can be as large, and isn't given as a value. It has hardly been tested at this nucleus, and may be several times off.", "Spin–orbit coupling is left out, which can move the gradients at and beside Au. In our tests it moved some heavy elements' by next to nothing, and Bi's in Bi₂Se₃ by over half.", "The gradients are those of the magnetic state, whose order, uneven filling of the orbitals or slight distortion can give a site a gradient or an asymmetry that the structure's symmetry forbids.", "The line was fitted to shifts from −1.47 to +2.45 mm/s, so one outside that range may be further off.", "The remaining notes are on the crystal's structure and ground state.", "r²SCAN puts the magnetic metals Cr, Fe and Co too low in energy beside many of their compounds, so one that has been made can seem unstable, most of all where that element is among its competing phases.", "r²SCAN can give a metal moments that are too large, or that the real one lacks, and can choose the wrong order."], "values": {"sites": {"Au": {"isomer_shift_mm_per_s": null, "contact_hyperfine_field_T": null}}}, "structure": {"cell": {"a": 5.359, "c": 3.776}, "sites": [["La", "2e", 0, 0.5, 0.5], ["Fe", "1a", 0, 0, 0], ["Au", "1c", 0.5, 0.5, 0], ["C", "1b", 0, 0, 0.5]], "relaxed_in": "r²SCAN", "starting_structure": "a calculated one from the Alexandria database"}, "ground_state": {"method": "r²SCAN", "program": "dft", "energy_above_hull_meV_per_atom": 55, "magnetic_order": "antiferromagnetic"}, "notes_on_the_results": {"notes": ["At Au the isomer shift comes out as +6.81 mm/s.", "At Au the calculation gives a quadrupole splitting of +0.02 mm/s, from Vzz = +0.181 along c and η = 0 (a coarser mesh of k-points changes it by 0.03 mm/s), with Vzz in 10²¹ V/m². The mesh changes the quadrupole splitting by more than its size, so it isn't given as a value.", "At Au the calculation gives a contact hyperfine field of size 69.1 T.", "By Löwdin's projections, Au's d orbitals hold 9.62 electrons, and dxy + dx²−y² − (dxz + dyz)/2 − dz² is 0.00, with z along the axis of Vzz. These counts move charge from anions to cations, so they compare only between sites with like neighbours, and to about 0.03 electron. A positive imbalance makes Vzz more positive, but uneven p orbitals, which aren't counted, often outweigh it.", "The isomer shift is against a source in Pt, from the density at the nucleus by a straight line that is fitted to the measured shifts of 12 sites. It misses those by nearly a fifth of their range, so the shift isn't given as a value."]}, "run_times": {"this_property": ["r²SCAN single point with electric field gradients, 2 runs (10 atoms, spin-polarised, 800 eV cutoff): 61 s (864 k-points) and 1.8 min (1,792 k-points) on 16 vCPUs (AMD EPYC).", "r²SCAN single point (10 atoms, 392 k-points, spin-polarised): 66 s on 4 vCPUs (AMD EPYC).", "Together these used 49 vCPU-minutes."]}}